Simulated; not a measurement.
{"step": "Al(N(CH3)2)2(Cp)* → Al(N(CH3)2)(Cp)* + N(CH3)2*", "abbreviations": {"Cp": "cyclopentadienyl, C5H5"}, "face": "RuAl(110)", "about": "Part of a network of reactions for the thermal atomic layer deposition of RuAl on itself. The slab was cut from the crystal at rev-vdW-DF2's lattice (a = 2.993 Å), and is 6.3 Å thick, with its lowest 50% of atoms held and Al and Ru outermost. In rev-vdW-DF2 its surface energy is 42% above that of the lowest face that was tried, (100), at chemical potentials midway between those of the film's equilibria with its two neighbouring solids. In rev-vdW-DF2's tests of this slab with Cl, CO and an adatom, a finer k-mesh than the energies' moved an energy of adsorption by up to 0.007 eV (0.4%), a wider cell (where the site was the same) by 0.01 eV (0.6%), and more held layers by 0.05 eV (2.7%), where the percentages are of those energies' mean size. The clean slab has no moment in rev-vdW-DF2, but r²SCAN+rVV10 has a magnetic state that is 1 meV an atom lower, which isn't used.", "method": "Plane-wave PAW DFT in our DFT code. rev-vdW-DF2 made the structures and vibrations, from starts that learned potentials proposed, and r²SCAN+rVV10, optB88-vdW and RPBE are single points on those structures. optB88-vdW is close kin to rev-vdW-DF2, so their agreement shows little, and RPBE has no dispersion, so it binds large fragments too weakly. A star marks what is adsorbed. Each fragment is alone in its cell on a clean face, where a film that grows is crowded and rough. Energies are electronic, with no zero-point energy unless they say so. The slab is Al56Ru56, with its lowest 56 atoms held, in a cell of 1.77 nm² by 25 Å, with a dipole correction. Its k-mesh is 2×2 shifted for structures and 3×3 shifted for energies, which are extrapolated from a Gaussian smearing of 0.2 eV. Each energy had a search for lower electronic states. rev-vdW-DF2's also tested for a magnet, and the other methods have spin only where it found one. Wavenumbers are with the slab held still, so by the reduced mass the stretch of a bond to one of its atoms is too low, by up to about half where that atom is much the lighter. Reactants and products are each at their lowest found, and apart, from runs that aren't among those timed here. Free molecules and solids were relaxed in rev-vdW-DF2 too, in cells and meshes of their own, and each method has one cutoff for them and the slab. Atoms count as bonded within 1.22 times the sum of their covalent radii plus 0.1 Å, and hollows of different stacking aren't told apart.", "search": "The learned potential PET-MAD began 18 scans and 40 guesses with the bonds half made, and refined the lowest, which it also tried at 24 other places. Another learned potential climbed from 32 copies of the lowest tops. DFT tried 3 of the lowest paths, and a lower one may exist. Moves between sites and conformers are taken to be faster than the step. One calculator jumped between all these structures, which is the likely cause of any warning on its trajectory's energy.", "known_errors": ["Against 15 barriers of small molecules on Ru, Rh, Ir and NiAl, derived from measurements (three are those of functionals that match molecular beams, one of them RPBE), the mean absolute error was 0.41 eV (46% of the mean size) in rev-vdW-DF2, 0.50 (55%) in r²SCAN+rVV10, 0.35 (39%) in optB88-vdW and 0.16 (18%) in RPBE. On average rev-vdW-DF2 put the 7 from the gas 0.56 eV (77%) too low, the 5 splittings on the surface 0.29 eV (31%) too low and the 3 recombinations 0.28 eV (22%) too high. In rev-vdW-DF2, 29 differences between them of over 0.2 eV (0.87 on average) were 58% off, and 86% had the right sign. So rev-vdW-DF2 missed our pass mark (0.2 eV and 25%, with differences under 50% off and 85% right in sign). RPBE met it. Trends between faces are barely tested. No measured case had a halogen, a precursor or a large ligand, or was on Mo or a silicide.", "In all 26 whole reactions that were checked against tabulated enthalpies (of metal halides, carbonyls and RuO₄), all four methods put the way from the gaseous precursor to the film too far uphill, by a mean 1.6 to 1.9 eV a molecule (47% to 57% of the mean size). Their spread doesn't show this error, and how it's shared among the steps is unknown.", "A random 162 steps were searched again on PET-MAD alone, about three times as hard and from another seed. In rev-vdW-DF2 its top was over 0.1 eV lower (about 14% of a typical barrier) in 24, and that much higher in 11. Only 10 of the lower ones were converged saddles that lead to the products, and those were at most 0.5 eV lower.", "As a test of the program alone, VASP made r²SCAN+rVV10 single points on the same structures for 1099 steps of smaller fragments without spin. Its barriers differed from our DFT code's by a mean 0.004 eV (0.6% of their mean size), and by at most 0.03."], "outcome": "The top is a saddle that was converged on DFT's forces, with a negative curvature along its mode. DFT relaxations from its two sides gave the structures before and after it. Those could stop at 0.05 eV/Å, so either may be a shelf and no true minimum.", "top_above_the_reactants_eV": {"rev-vdW-DF2": 1.23, "r²SCAN+rVV10": 1.33, "optB88-vdW": 1.24, "RPBE": 1.17, "range": "0.16 eV, 13% of their mean size (0.10 eV without RPBE)"}, "top_above_the_free_molecule_eV": {"rev-vdW-DF2": -2.91, "r²SCAN+rVV10": -3.16, "optB88-vdW": -2.73, "RPBE": -0.28, "range": "2.88 eV, 127% of their mean size (0.43 eV without RPBE)", "signs": "agree"}, "reaction_energy_eV": {"rev-vdW-DF2": 0.55, "r²SCAN+rVV10": 0.62, "optB88-vdW": 0.59, "RPBE": 0.57, "range": "0.07 eV, 12% of their mean size (0.07 eV without RPBE)", "signs": "agree"}, "rates": {"about": "By transition-state theory, at kT/h over the highest in free energy of the top and the two sides, with no tunnelling, diffusion or count of equivalent paths. Where two fragments meet, a constant is per site, and is to be multiplied by both coverages. The adsorbate's atoms vibrate harmonically on a rigid slab, with imaginary modes and those under 50 cm⁻¹ raised to that, which understates the entropy of what is loosely bound.", "°C": [200, 300, 400], "forward": {"rev-vdW-DF2_zero_point_change_to_the_top_eV": -0.06, "rev-vdW-DF2_prefactor_over_the_top_at_300_°C_per_s": "1.7e+13", "log10_rate_constant_per_s": {"rev-vdW-DF2": [0.7, 2.9, 4.5], "r²SCAN+rVV10": [-0.4, 2.1, 3.8], "optB88-vdW": [0.6, 2.8, 4.4], "RPBE": [1.3, 3.4, 4.9], "range": [1.7, 1.3, 1.1], "range_without_RPBE": [1.1, 0.8, 0.7]}}, "backward": {"rev-vdW-DF2_zero_point_change_to_the_top_eV": 0.02, "rev-vdW-DF2_prefactor_over_the_top_at_300_°C_per_s": "4.8e+12", "log10_rate_constant_per_s": {"rev-vdW-DF2": [5.2, 6.5, 7.4], "r²SCAN+rVV10": [4.9, 6.3, 7.3], "optB88-vdW": [5.5, 6.8, 7.7], "RPBE": [6.0, 7.2, 8.0], "range": [1.1, 0.9, 0.7], "range_without_RPBE": [0.6, 0.5, 0.4]}}, "from_the_gas": {"about": "Of an ideal gas that is trapped at every collision, and then either leaves or takes this step, on 15 sites a nm².", "collisions_per_site_and_s_at_10_Pa": [6000.0, 5500.0, 5000.0], "log10_chance_per_collision": {"rev-vdW-DF2": [0.0, 0.0, 0.0], "r²SCAN+rVV10": [0.0, 0.0, 0.0], "optB88-vdW": [0.0, 0.0, 0.0], "RPBE": [-6.1, -6.6, -6.9], "range": [6.1, 6.6, 6.9], "range_without_RPBE": [0.0, 0.0, 0.0]}}}, "in_rev-vdW-DF2": {"apart": {"Al(N(CH3)2)2(Cp)*": "Al to 1 Al and 2 Ru; N to 1 Ru (×2); C to 1 Ru (×4)", "Al(N(CH3)2)(Cp)*": "Al to 1 Al and 2 Ru; N to 1 Ru; C to 1 Ru (×4)", "N(CH3)2*": "H to 1 Ru; N to 1 Al and 1 Ru"}, "along_the_path": {"before": {"eV_against_the_top_on_the_structures_mesh": -1.22, "parting_Al1–N15_Å": 1.9, "bonded": "Al to 1 Al and 2 Ru; N to 1 Ru (×2); C to 1 Ru (×4)"}, "top": {"eV_against_the_top_on_the_structures_mesh": 0.0, "parting_Al1–N15_Å": 2.49, "bonded": "Al to 1 Al and 2 Ru; N to 1 Ru (×2); C to 1 Ru (×4)"}, "after": {"eV_against_the_top_on_the_structures_mesh": -0.54, "parting_Al1–N15_Å": 3.26, "bonded": "Al to 1 Al and 2 Ru; N to 1 Ru; N to 2 Ru; C to 1 Ru (×4)"}}, "at_the_top": {"bonds_to_the_slab_Å": {"Al1–Ru(s)": [2.44, 2.63], "Al1–Al(s)": [2.59], "N6–Ru(s)": [2.35], "N15–Ru(s)": [2.21], "C22–Ru(s)": [2.24], "C24–Ru(s)": [2.26], "C26–Ru(s)": [2.23], "C28–Ru(s)": [2.28]}, "own_bonds_Å": {"Al1–N6": 1.89, "C2–N6": 1.47, "N6–C7": 1.48, "Al1–N15": 2.49, "C11–N15": 1.47, "N15–C16": 1.48, "Al1–C20": 2.05, "C20–C22": 1.53, "C22–C24": 1.44, "C24–C26": 1.48, "C20–C28": 1.54, "C26–C28": 1.43}, "bader_charge_e": -0.3, "bader_charges_e": {"Al1": 2.02, "C2": 0.31, "N6": -1.29, "C7": 0.32, "C11": 0.31, "N15": -1.08, "C16": 0.3, "C20": -0.61, "C22": -0.12, "C24": -0.19, "C26": -0.17, "C28": -0.14}, "work_function_eV": {"clean": 4.91, "with_it": 4.04}, "d_band_centre_of_the_bonded_atoms_when_clean_eV": -0.83, "largest_move_of_a_slab_atom_Å": 0.2, "wavenumbers_cm-1": "304i 80 87 107 127 132 148 163 172 175 206 221 232 237 247 264 274 287 307 320 336 341 372 396 422 479 554 564 581 718 726 776 791 864 889 894 898 918 947 954 999 1010 1018 1039 1048 1069 1070 1094 1100 1105 1122 1131 1177 1205 1223 1284 1303 1341 1381 1383 1405 1406 1409 1412 1423 1426 1430 1435 1442 1446 2784 2821 2830 2868 2877 2907 2914 2921 2937 2975 2984 3012 3053 3061 3066 3087 3103", "structure_Å": "Al1 0.00 0.00 1.99; C2 2.48 -1.19 3.00; H3 2.07 -2.10 2.52; H4 2.33 -1.27 4.09; H5 3.57 -1.17 2.80; N6 1.83 0.03 2.48; C7 2.38 1.17 3.23; H8 3.47 1.25 3.05; H9 1.92 2.11 2.90; H10 2.21 1.05 4.31; C11 -2.59 -1.50 2.96; H12 -3.24 -0.81 2.42; H13 -2.21 -0.98 3.87; H14 -3.21 -2.34 3.30; N15 -1.49 -2.00 2.11; C16 -0.76 -2.98 2.93; H17 -0.37 -2.52 3.86; H18 0.10 -3.41 2.39; H19 -1.43 -3.81 3.23; C20 -1.04 1.65 2.63; H21 -0.99 1.60 3.74; C22 -2.52 1.79 2.26; H23 -3.24 1.13 2.73; C24 -2.84 3.18 2.12; H25 -3.77 3.61 2.50; C26 -1.58 3.97 2.14; H27 -1.55 4.98 2.55; C28 -0.49 3.05 2.26; H29 0.44 3.38 2.73; Al(s) -0.64 1.30 -0.15; Ru(s) 1.85 0.38 0.16; Ru(s) -0.73 -1.39 0.12; Ru(s) -3.08 2.16 0.12; Ru(s) -0.61 3.85 0.14"}}, "notes": ["Whatever has over nine atoms other than H is in a wider cell than the rest. Each energy is taken against its own cell's clean slab.", "No barrier was sought between the gas and its adsorbed state."], "doubts": ["Some of these results are doubtful; see the notes after them."], "notes_on_the_results": {"doubts": ["Al(N(CH3)2)2(Cp)* has a ring that lies on the slab, and holds its Al by only one carbon, so it's well on the way to splitting.", "Al(N(CH3)2)(Cp)* has a ring that lies on the slab, and holds its Al by only one carbon, so it's well on the way to splitting."]}, "run_times": ["a search for a fragment's poses with the learned potential PET-MAD (141 atoms): 1,607 s on 16 vCPUs (AMD EPYC).", "a search for a step's saddles with the learned potential PET-MAD (141 atoms): 1,210 s on 16 vCPUs (AMD EPYC).", "rev-vdW-DF2 search for a saddle and its ends in our DFT code, with the learned potential PET-MAD choosing the steps, 2 runs (141 atoms): 582 to 2,031 s each on 16 vCPUs (AMD EPYC, Intel Xeon).", "rev-vdW-DF2 relaxation of a slab in our DFT code (112 atoms): 59 s on 16 vCPUs (Intel Xeon).", "rev-vdW-DF2 single point on a slab in our DFT code, with a search for lower electronic states, 3 runs (112 to 141 atoms): 43 to 1,091 s each on 16 vCPUs (AMD EPYC, Intel Xeon).", "r²SCAN+rVV10 single point on a slab in our DFT code, with a search for lower electronic states, 2 runs (112 to 141 atoms): 177 to 350 s each on 16 vCPUs (AMD EPYC, Intel Xeon).", "optB88-vdW single point on a slab in our DFT code, with a search for lower electronic states, 2 runs (112 to 141 atoms): 75 to 302 s each on 16 vCPUs (AMD EPYC, Intel Xeon).", "RPBE single point on a slab in our DFT code, with a search for lower electronic states, 2 runs (112 to 141 atoms): 68 to 69 s each on 16 vCPUs (AMD EPYC, Intel Xeon).", "searches for saddles and their ends with a learned potential, and not DFT (141 atoms): 24 s on one shared H100.", "rev-vdW-DF2 force constants of an adsorbate by finite differences in our DFT code, 5 runs (141 atoms): 933 to 1,069 s each on 16 vCPUs (AMD EPYC)."]}